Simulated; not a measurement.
{"formula": "Rh2Pt2Cu", "space_group": "C2/m", "property": "orbital make-up of the electronic states", "method": {"name": "r²SCAN, with Löwdin's projections of the states", "program": "our DFT code", "known_error": "In our tests on 61 crystals, our DFT code and VASP agreed within 0.05 eV on a centre and 1 point on a share nine times in ten, but another choice of orbitals often changes a share by 10 to 60% of itself, and typically moves a centre by 0.1 eV, or by 0.3 for an early metal's d and 0.7 for a metal's p."}, "notes": ["Our DFT code projects the states on free atoms' orbitals, made orthogonal by Löwdin's method, and our own script averages over energy, so counts and shares are approximate.", "A shell's centre is the mean energy of the middle 80% of its filled states, over all its element's atoms, and its marks are the means around their 10% and 90% points. Its count includes its share of the bonds, so a formally empty shell has one too.", "Energies are from the Fermi level, and states are counted down to −12 eV. A shell may have gaps between its marks, so its centre is a mean and needn't be a level. Weight in a distant band can pull a mark far out, and the centre too.", "Densities of states are of both spins, and are converged to about 5%, except beside narrow peaks and in dips. Those at the Fermi level are averaged over about 0.1 eV, so beside a steep edge they take in its tail.", "The rest of the states lies in shells that aren't named, such as most elements' outer s, or in no orbital, as between the atoms. Most metals' empty p shells aren't projected on, so their neighbours' counts and shares take in part of that weight.", "These states are calculated without spin–orbit coupling, which would split Pt 5d."], "structure": {"cell": {"a": 8.511, "b": 3.83, "c": 6.027, "beta": 134.66}, "sites": [["Rh", "4i", 0.1954, 0, 0.588], ["Pt", "4i", 0.3981, 0, 0.1935], ["Cu", "2a", 0, 0, 0]], "relaxed_in": "r²SCAN", "starting_structure": "a calculated one from the Alexandria database"}, "values": {"filled_shells": {"Rh 4d": {"electrons_per_atom": 8.2, "centre_eV": -2.8, "lower_mark_eV": -5.6, "upper_mark_eV": -0.5}, "Pt 5d": {"electrons_per_atom": 8.9, "centre_eV": -3.72, "lower_mark_eV": -6.0, "upper_mark_eV": -0.9}, "Cu 3d": {"electrons_per_atom": 9.7, "centre_eV": -2.48, "lower_mark_eV": -4.3, "upper_mark_eV": -1.0}}, "states_at_the_fermi_level_per_eV_per_atom": 1.22, "mean_states_per_eV_per_atom_in_ranges_from_the_fermi_level": {"−1.5 to 0 eV": 1.31, "−0.3 to 0 eV": 1.14, "0 to 0.3 eV": 1.15, "0 to 1.5 eV": 0.66}, "shares_at_the_fermi_level_percent": {"Rh 4d": 58, "Pt 5d": 31, "Cu 3d": 7, "the rest": 4}, "states_at_the_fermi_level_per_eV_per_atom_of_its_element": {"Rh 4d": 1.76, "Pt 5d": 0.94, "Cu 3d": 0.43}}, "ground_state": {"method": "r²SCAN", "program": "our DFT code", "energy_above_hull_meV_per_atom": 46, "magnetic_order": "none"}, "notes_on_the_results": {"notes": ["Within 1.5 eV of the Fermi level the density of states, per eV and atom and averaged over about 0.1 eV, is highest (1.59) at −0.80 eV. Within 1.5 eV of the Fermi level it is lowest (0.28) at the upper end of that range."]}, "run_times": {"this_property": ["Our DFT code, r²SCAN single point with density of states (5 atoms, 11×11×11 k-mesh, 20×20×20 k-mesh for the density of states): 57 s on 16 vCPUs (Intel Xeon)."]}}